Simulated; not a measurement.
{"formula": "RbMnVO4", "space_group": "P6_3", "property": "Bader charges", "method": {"name": "r²SCAN+U (U = 1.7 eV on Mn and 1 eV on V), with Bader's analysis of the density", "program": "our DFT code", "known_error": "In our tests on over 100 crystals, our DFT code's and VASP's mean charges of an element differed by 0.01 e in the median, and by about 0.3 e at most, in perchlorates, where our DFT code's match a calculation with all the electrons."}, "notes": ["A Bader charge is not an oxidation state: in a salt it's usually smaller, and in an alloy it also counts how the atoms share the space.", "Our own script averages the atoms' charges, and gives any maximum of the density on a bond between two like atoms of a non-metal or metalloid to those atoms.", "The remaining notes are on the crystal's structure and ground state.", "In our tests on oxides of divalent Mn or Ni, the gap in r²SCAN with a U was mostly too narrow, by up to 1.8 eV.", "r²SCAN+U can choose the wrong magnetic order, or give one to a crystal that really has none."], "caution": "The crystal's structure or ground state is in some doubt; see the notes after the results.", "structure": {"cell": {"a": 11.269, "c": 9.006}, "sites": [["Rb", "2a", 0, 0, 0], ["Rb", "6c", 0.0425, 0.5157, 0.4802], ["Mn", "2b", "1/3", "2/3", 0.8146], ["Mn", "6c", 0.1651, 0.8365, 0.1796], ["V", "2b", "1/3", "2/3", 0.226], ["V", "6c", 0.1604, 0.8283, 0.7872], ["O", "2b", "1/3", "2/3", 0.038], ["O", "6c", 0.0125, 0.1914, 0.7614], ["O", "6c", 0.0315, 0.7114, 0.6757], ["O", "6c", 0.1124, 0.7803, 0.9673], ["O", "6c", 0.1727, 0.4832, 0.7512], ["O", "6c", 0.2351, 0.7318, 0.2942]], "relaxed_in": "r²SCAN+U (U = 1.7 eV on Mn and 1 eV on V)", "starting_structure": "a calculated one from the Materials Project"}, "values": {"mean_charges_e": {"Rb": 0.89, "Mn": 1.54, "V": 2.26, "O": -1.17}, "mean_basin_volumes_Å3": {"Rb": 27.4, "Mn": 12.7, "V": 7.7, "O": 18.7}}, "ground_state": {"method": "r²SCAN+U", "program": "our DFT code", "energy_above_hull_meV_per_atom": 0, "magnetic_order": "ferrimagnetic", "kind_of_order_is_decided_in_this_method": false}, "notes_on_the_results": {"notes": ["The remaining notes are on the crystal's structure and ground state.", "The magnetic order is undecided, since the lowest states are too close to rank with confidence.", "The gap depends on the order: in r²SCAN+U and on the same k-points, another state, with opposed spins and no net moment, has a gap that is 0.19 eV wider."]}, "run_times": {"this_property": ["Our DFT code, r²SCAN+U single point with Bader charges (56 atoms, 4×4×4 k-mesh, spin-polarised): 3.2 min on 16 vCPUs (AMD EPYC)."]}}